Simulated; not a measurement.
{"formula": "Ru2Ge3", "space_group": "P-4c2", "property": "relaxed structure and ground state", "method": {"name": "RPBE", "program": "dft", "in_general": "The crystal is relaxed with density functional theory in a plane-wave PAW code, using RPBE, a GGA functional, with spin. DFT starts from a learned potential's guess (PET-MAD or PET-OMat) where that lies near the starting structure, and from the starting structure too where the guess goes far. A few collinear magnetic orders are tried wherever a moment survives, and the relaxation keeps the starting symmetry unless such an order lowers it. All this is at 0 K, for perfectly ordered crystals, without zero-point energy, spin–orbit coupling, a Hubbard U or long-range dispersion forces."}, "values": {"volume_Å3_per_atom": 15.89, "density_g_per_cm3": 8.78, "formation_energy_eV_per_atom": -0.308, "band_gap_eV": 0.37, "least_direct_gap_eV": 0.37, "magnetic_order": "none"}, "structure": {"cell": {"a": 5.813, "c": 9.407}, "sites": [["Ru", "2a", 0, 0, 0.25], ["Ru", "2d", 0.5, 0.5, 0], ["Ru", "4i", 0, 0.5, 0.1235], ["Ge", "4e", 0.3264, 0.3264, 0.25], ["Ge", "8j", 0.1514, 0.2816, 0.9149]], "relaxed_in": "RPBE", "starting_structure": "a calculated one from the Materials Project", "before_relaxation": {"space_group": "P-4c2", "cell": {"a": 5.739, "c": 9.28}, "sites": [["Ru", "2a", 0, 0, 0.25], ["Ru", "2d", 0.5, 0.5, 0], ["Ru", "4i", 0, 0.5, 0.1235], ["Ge", "4e", 0.3267, 0.3267, 0.25], ["Ge", "8j", 0.1515, 0.2824, 0.9144]]}}, "notes_on_the_results": {"notes": ["Relaxed Ru₂Ge₃: space group P-4c2, 20 atoms in the primitive cell, 15.89 Å³ per atom, 8.78 g/cm³", "Neighbours: Ru1 has 6 Ge (4 at 2.42 and 2 at 2.68 Å) and 4 Ru at 3.14 Å. Ru2 has 8 Ge (4 at 2.52 and 4 at 2.75 Å) and 4 Ru at 3.13 Å. Ru3 has 8 Ge (6 at 2.46 to 2.63 and 2 at 3.15 Å) and 4 Ru (2 at 3.13 and 2 at 3.14 Å). Ge1 has 5 Ru (2 at 2.46, 1 at 2.68 and 2 at 2.75 Å) and 3 Ge (1 at 2.85 and 2 at 2.94 Å). Ge2 has 5 Ru (4 at 2.42 to 2.63 and 1 at 3.15 Å) and 4 Ge (1 at 2.94, 2 at 3.08 and 1 at 3.09 Å).", "Formation energy: −0.308 eV per atom, from hcp Ru (space group P6_3/mmc) and Ge (space group Fd-3m).", "Magnetism: no moments survive from a start with parallel spins.", "Band gap (RPBE): 0.37 eV, direct, at Γ."]}, "run_times": {"this_calculation": ["RPBE single point, 4 runs (20 atoms): from 7 s (36 k-points, light settings) to 24 s (36 k-points, spin-polarised) on 4 vCPUs (AMD EPYC), summing to 62 s.", "RPBE relaxation (20 atoms, 75 k-points, 5 steps): 24 s on 4 vCPUs (AMD EPYC).", "RPBE single point with band energies (20 atoms, 72 k-points, bands at 63 k-points): 22 s on 16 vCPUs (Intel Xeon).", "RPBE single point with band energies (20 atoms, 72 k-points, bands at 12 k-points): 17 s on 4 vCPUs (AMD EPYC).", "Together these used 13 vCPU-minutes."]}}